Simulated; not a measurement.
{"formula": "BaZnP2O7", "space_group": "P-1", "property": "elastic stiffness", "method": {"name": "r²SCAN, from the stresses under strains of about 1% with the atoms relaxed, at 0 K", "program": "dft", "known_error": "In our tests of r²SCAN on semiconductors and insulators without moments, the bulk modulus was typically 6% from the measured one (167 crystals), and the shear modulus 4%, mostly too high (57)."}, "notes": ["The constants are the independent ones, in Voigt's notation, with x along a and y in the plane of a and b.", "The first three moduli are a polycrystal's, as Hill's means of Reuss's and Voigt's bounds, and they give the sound speeds and the Debye temperature. The hydrostatic bulk modulus is a single crystal's, in the limit of zero pressure. The minimum conductivity is Cahill's estimate of what vibrations alone would carry in the same solid fully disordered, at high temperature, and isn't the crystal's.", "An elastically stable crystal can still have unstable vibrations.", "The remaining notes are on the crystal's structure and ground state.", "The gap in r²SCAN is typically 20 to 30% too narrow, by our tests."], "structure": {"cell": {"a": 5.311, "b": 7.357, "c": 7.595, "alpha": 102.57, "beta": 92.5, "gamma": 94.11}, "sites": [["Ba", "2i", 0.2018, 0.2765, 0.4317], ["Zn", "2i", 0.2007, 0.1119, 0.8946], ["P", "2i", 0.2972, 0.7689, 0.2855], ["P", "2i", 0.2949, 0.6887, 0.8998], ["O", "2i", 0.0677, 0.8857, 0.2974], ["O", "2i", 0.1112, 0.8447, 0.9061], ["O", "2i", 0.2153, 0.5218, 0.7534], ["O", "2i", 0.2702, 0.6275, 0.0901], ["O", "2i", 0.2951, 0.6521, 0.426], ["O", "2i", 0.4315, 0.2311, 0.1031], ["O", "2i", 0.4559, 0.1087, 0.7033]], "relaxed_in": "r²SCAN", "starting_structure": "a measured one from the Crystallography Open Database"}, "values": {"bulk_modulus_GPa": 61.2, "shear_modulus_GPa": 32.5, "young_modulus_GPa": 82.9, "poisson_ratio": 0.27, "elastically_stable": true, "elastic_constants_GPa": {"C11": 169, "C12": 37.2, "C13": 45.7, "C22": 70.4, "C23": 29.4, "C33": 142, "C44": 32.4, "C55": 26.8, "C66": 27.2, "C14": -0.3, "C15": 8.4, "C16": 2.9, "C24": 1.5, "C25": 10.3, "C26": -0.6, "C34": -0.9, "C35": -6.1, "C36": 5.2, "C45": 4.4, "C46": 3.6, "C56": -1.8}, "density_g_per_cm3": 4.34, "hydrostatic_bulk_modulus_GPa": 55.1, "bulk_modulus_bounds_GPa": [55.1, 67.3], "shear_modulus_bounds_GPa": [29.9, 35.2], "universal_anisotropy_index": 1.1, "bulk_over_shear_modulus": 1.88, "young_moduli_along_x_y_z_GPa": [141, 55.6, 118], "linear_compressibilities_along_x_y_z_per_TPa": [2.55, 12.0, 3.57], "longitudinal_sound_speed_km_per_s": 4.91, "transverse_sound_speed_km_per_s": 2.74, "mean_sound_speed_km_per_s": 3.05, "debye_temperature_K": 385, "minimum_lattice_thermal_conductivity_W_per_m_K": 1.0}, "ground_state": {"method": "r²SCAN", "program": "dft", "energy_above_hull_meV_per_atom": 0, "magnetic_order": "none"}, "run_times": {"this_property": ["r²SCAN relaxation in a fixed cell for the elastic constants, 13 runs (22 atoms, 72 k-points): from 13 s (4 steps) to 31 s (8 steps) on 16 vCPUs (AMD EPYC), summing to 5.0 min."]}}